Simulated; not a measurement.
{"formula": "BaZn2AlSn", "space_group": "I4mm", "property": "plasma frequency and Fermi velocity", "method": {"name": "r²SCAN", "program": "The DFT code and BoltzTraP2 26.3.1", "known_error": "In our tests on 28 metals, its plasma frequencies missed the measured ones by 13% in the median and were mostly too high, most of all in the magnets Fe and FeSn, at 1.7 and 2.6 times the measured."}, "notes": ["BoltzTraP2 interpolated the bands from 399 irreducible k-points. The sums over the Fermi surface are at 300 K, without spin–orbit coupling. The plasma frequency is Drude's, unscreened. All electrons are taken to have one mean free path λ, which isn't calculated. Correlations that make electrons heavier are left out."], "structure": {"cell": {"a": 4.64, "c": 11.208}, "sites": [["Ba", "2a", 0, 0, 0], ["Zn", "4b", 0, 0.5, 0.2358], ["Al", "2a", 0, 0, 0.6234], ["Sn", "2a", 0, 0, 0.3729]], "relaxed_in": "r²SCAN", "starting_structure": "a calculated one from the Open Quantum Materials Database"}, "values": {"plasma_frequency_eV": 4.48, "rms_fermi_velocity_1e5_m_per_s": 7.44, "resistivity_times_mean_free_path_1e-16_ohm_m2": 19.0, "lowest_plasma_frequency_eV": 4.14, "highest_plasma_frequency_eV": 4.65, "resistivity_times_mean_free_path_along_best_axis_1e-16_ohm_m2": 18.4, "resistivity_times_mean_free_path_along_worst_axis_1e-16_ohm_m2": 20.1}, "ground_state": {"method": "r²SCAN", "program": "dft", "energy_above_hull_meV_per_atom": 34, "magnetic_order": "none"}, "notes_on_the_results": {"notes": ["The plasma frequency is 4.65 eV in the ab plane and 4.14 along c, with a root mean square of 4.48. On their own k-mesh, these sums have 0.34 states per eV and atom at the Fermi level.", "The resistivity times λ is 18.4 × 10⁻¹⁶ Ω m² in the ab plane and 20.1 along c, with a harmonic mean of 19.0."]}, "run_times": {"this_property": ["r²SCAN single point with band energies, 4 runs (5 atoms, 400 k-points): from 10 s (bands at 66 k-points) to 24 s (bands at 320 k-points) on 4 vCPUs (AMD EPYC), summing to 74 s.", "r²SCAN single point with band energies (5 atoms, 400 k-points, bands at 399 k-points): 8 s on 16 vCPUs (AMD EPYC).", "BoltzTraP2, band interpolation and Boltzmann transport, 3 runs (5 atoms, 3 bands): from 7 s (66 irreducible k-points) to 7 s (399 irreducible k-points) on 4 vCPUs (AMD EPYC), summing to 21 s.", "Together these used 8.5 vCPU-minutes."]}}